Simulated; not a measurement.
{"material": "amorphous Ta₅₇Nb₂₅Ti₁₈ oxide", "family": "optical oxide films and glasses", "design": {"base": "Ta", "second": "Nb", "second_percent": 25, "third": "Ti", "third_percent": 18, "fourth": null, "fourth_percent": 0}, "nominal_atomic_percent": {"Nb": 7.33, "O": 70.67, "Ta": 16.72, "Ti": 5.28}, "method": "One cell of this glass, which learned potentials quenched from the melt and DFT then relaxed. One cell's values scatter about the glass's. Springs kept the hot anions from pairing. So fast a quench leaves more disorder than a real glass has, and the composition may really crystallise or unmix. VASP then calculated the cells in r²SCAN+rVV10 at one k-point, without spin. A cell counts as relaxed if no force is over 0.15 eV/Å. A learned potential proposes how the ions follow a strain or a field, and directions in which it slides are pinned. That can leave one cell's modulus a fifth too high. The moduli are Voigt's averages, an upper bound. Neighbours are counted within 1.32 times the cation's usual distance to its three nearest anions, and their means are over the cations. The mean bond length averages each kind of bond's median. The formation energy is from the elements' crystals and molecules, whose runs had their own cutoff and k-meshes, with no correction. The electrons' responses are plain r²SCAN's. The spectrum is of independent electrons on a finer mesh, with the empty bands raised by HSE06's shift. Tauc's line is fitted where α is 30,000 to 200,000 per cm, and no gap is given where it ends well below the cells' lowest transitions. The index is at 633 nm, from ε∞ in a finite field, with that spectrum's dispersion.", "check_against_measurements": {"summary": "Against measurements on dense films and bulk glasses of oxides and oxynitrides, this method's mean error, and its root-mean-square error in a change, were: density 1% low and 5% (45 cases); Young's modulus 18% low and 21% (29 cases); index 1% high and 3% (34 cases); dielectric constant κ 3% low and 37% (76 cases); Tauc gap 13% low and 23% (31 cases, and 1 with no value). Over amorphous materials of all sorts, they were 1% high and 2% for 50 bond lengths, and 1% high and 13% for 53 coordination numbers. No formation energy or thermal conductivity was compared.", "properties": {"density": {"bar": "met", "least_change_taken_as_resolved": "12%"}, "Young's modulus": {"bar": "missed, with an error in a change of 21% (23% among films), against a bar of 11% and 64% for predicting no change", "least_change_taken_as_resolved": "26%"}, "refractive index": {"bar": "missed, with an error in a change of 4.1% among films, against a bar of 3.5% and 19% for predicting no change", "least_change_taken_as_resolved": "7%"}, "dielectric constant κ": {"bar": "missed, with an error in a change of 37% (45% among films), against a bar of 15% and 90% for predicting no change", "least_change_taken_as_resolved": "57%"}, "Tauc gap": {"bar": "missed, with an error in a change of 23%, against a bar of 9% and 39% for predicting no change", "least_change_taken_as_resolved": "26%"}, "mean bond length": {"bar": "missed, with an error in a change of 2.7% among films, against a bar of 2% and 22% for predicting no change", "least_change_taken_as_resolved": "4%"}, "mean coordination number": {"bar": "missed, with an error in a change of 13% (15% among films), against a bar of 10% and 69% for predicting no change", "least_change_taken_as_resolved": "17%"}}}, "atoms_in_the_cell": {"Nb": 8, "O": 70, "Ta": 16, "Ti": 5}, "density_g_per_cm3": 6.02, "youngs_modulus_gpa": 99.318, "mean_coordination": 5.517, "mean_bond_length_angstrom": 1.94, "formation_energy_ev_per_atom": -3.01, "static_dielectric_constant": 22.534, "refractive_index": 2.166, "tauc_gap_ev": 4.295, "bulk_modulus_gpa": 75.061, "shear_modulus_gpa": 38.812, "electronic_dielectric_constant": 4.467, "hse06_gap_between_levels_at_gamma_ev": 4.313, "failures": [], "structure_from_the_learned_potential": {"cubic_cell_side_angstrom": 11.158, "positions_angstrom": {"Nb": [[8.294, 10.316, 2.242], [0.855, 1.985, 9.957], [8.635, 9.54, 6.751], [0.415, 10.991, 6.898], [3.359, 5.566, 1.397], [1.674, 2.624, 5.665], [0.534, 7.222, 1.168], [2.292, 2.321, 2.142]], "O": [[7.05, 3.083, 8.557], [9.246, 9.789, 0.115], [5.653, 0.518, 0.157], [3.751, 5.271, 8.245], [7.959, 1.055, 9.859], [10.055, 10.829, 2.642], [2.711, 7.188, 2.218], [8.442, 7.619, 7.116], [2.164, 0.601, 6.695], [5.894, 2.923, 11.041], [0.212, 8.567, 2.575], [2.393, 1.229, 9.197], [5.711, 9.144, 9.722], [10.928, 6.227, 7.058], [2.357, 9.469, 3.696], [9.343, 5.438, 8.798], [1.338, 3.839, 9.182], [2.992, 4.225, 2.547], [5.723, 1.286, 3.478], [5.101, 0.447, 8.75], [4.025, 1.93, 1.671], [2.966, 3.012, 6.878], [1.924, 9.289, 7.996], [9.528, 0.182, 6.4], [1.562, 5.888, 0.291], [4.739, 0.908, 6.183], [10.269, 2.617, 9.245], [10.857, 6.034, 2.684], [4.978, 4.809, 6.173], [1.634, 2.602, 0.358], [7.667, 0.865, 1.632], [7.453, 10.469, 3.806], [0.514, 3.311, 2.585], [1.5, 6.933, 8.867], [9.568, 3.017, 4.232], [7.737, 6.173, 1.136], [9.358, 5.97, 4.902], [0.033, 1.885, 6.366], [11.081, 0.253, 8.681], [9.2, 8.837, 4.99], [3.437, 10.044, 10.5], [8.283, 4.022, 10.891], [6.657, 3.62, 2.09], [0.461, 10.891, 4.888], [10.844, 0.868, 11.021], [5.198, 5.838, 1.326], [4.918, 9.881, 4.375], [6.96, 10.18, 6.39], [10.867, 9.193, 6.978], [8.841, 8.276, 2.46], [4.542, 9.161, 1.678], [9.135, 3.601, 6.949], [7.433, 1.576, 5.561], [4.606, 7.169, 4.431], [4.739, 2.836, 8.578], [8.895, 9.915, 8.596], [6.996, 9.249, 0.995], [10.137, 7.183, 0.207], [7.215, 5.239, 7.205], [0.863, 4.226, 5.077], [5.409, 7.254, 7.517], [1.569, 0.517, 2.118], [5.984, 5.408, 9.74], [1.214, 8.603, 11.135], [7.498, 7.494, 9.98], [2.433, 2.013, 4.121], [2.647, 7.012, 6.337], [0.445, 7.688, 5.015], [3.534, 4.626, 10.872], [3.82, 7.345, 9.992]], "Ta": [[8.978, 5.871, 6.891], [8.298, 7.851, 0.433], [0.96, 7.618, 6.914], [2.455, 8.684, 9.728], [6.641, 4.741, 0.542], [8.813, 3.716, 9.134], [5.601, 4.501, 7.994], [6.009, 1.851, 1.699], [9.179, 2.124, 5.806], [9.477, 11.113, 9.984], [10.037, 7.543, 3.949], [3.728, 1.352, 7.767], [0.713, 10.398, 3.158], [3.932, 8.611, 3.336], [6.018, 0.168, 5.015], [2.395, 5.304, 9.514]], "Ti": [[5.179, 9.922, 0.098], [6.139, 1.652, 9.656], [4.378, 6.517, 6.13], [10.829, 4.332, 3.666], [5.682, 7.401, 9.295]]}}, "structure_relaxed_by_dft": {"cubic_cell_side_angstrom": 11.129, "positions_angstrom": {"Nb": [[8.286, 10.313, 2.244], [0.75, 2.002, 9.853], [8.633, 9.477, 6.735], [0.387, 11.014, 6.845], [3.291, 5.544, 1.347], [1.658, 2.655, 5.62], [0.529, 7.214, 1.124], [2.228, 2.314, 2.054]], "O": [[7.021, 2.948, 8.529], [9.252, 9.731, 0.158], [5.576, 0.511, 0.222], [3.77, 5.263, 8.152], [7.854, 0.911, 9.877], [10.038, 10.837, 2.665], [2.629, 7.161, 2.176], [8.448, 7.56, 7.072], [2.128, 0.665, 6.663], [5.929, 2.917, 11.053], [0.204, 8.567, 2.523], [2.331, 1.256, 9.153], [5.681, 9.093, 9.733], [11.014, 6.224, 6.912], [2.359, 9.428, 3.693], [9.684, 5.431, 8.763], [1.294, 3.835, 9.068], [2.896, 4.225, 2.51], [5.659, 1.21, 3.487], [5.032, 0.42, 8.76], [3.988, 1.976, 1.669], [3.026, 3.033, 6.773], [1.999, 9.287, 7.927], [9.488, 0.187, 6.367], [1.54, 5.899, 0.19], [4.707, 0.863, 6.199], [10.097, 2.617, 9.177], [10.84, 6.035, 2.653], [5.29, 4.799, 6.253], [1.571, 2.609, 0.291], [7.64, 0.887, 1.653], [7.422, 10.438, 3.802], [0.444, 3.285, 2.514], [1.514, 6.944, 8.775], [9.499, 2.97, 4.154], [7.676, 6.178, 1.248], [9.354, 5.976, 4.883], [11.126, 1.936, 6.347], [11.039, 0.282, 8.654], [9.196, 8.84, 4.965], [3.414, 10.007, 10.522], [8.228, 4.172, 10.812], [6.609, 3.629, 2.158], [0.479, 10.89, 4.862], [10.76, 0.91, 10.993], [5.125, 5.845, 1.333], [4.909, 9.771, 4.417], [6.942, 10.111, 6.41], [10.875, 9.189, 6.945], [8.824, 8.259, 2.461], [4.54, 9.075, 1.719], [9.094, 3.691, 6.808], [7.385, 1.547, 5.55], [4.638, 7.047, 4.422], [4.685, 2.822, 8.664], [8.927, 9.827, 8.584], [6.981, 9.248, 0.982], [10.077, 7.131, 0.204], [7.434, 5.205, 7.772], [0.836, 4.242, 4.989], [5.458, 7.277, 7.482], [1.577, 0.481, 2.037], [5.84, 5.392, 9.838], [1.149, 8.601, 11.042], [7.472, 7.41, 9.98], [2.323, 2.0, 4.065], [2.735, 7.025, 6.29], [0.495, 7.727, 4.956], [3.468, 4.57, 10.807], [3.787, 7.302, 9.968]], "Ta": [[9.136, 5.843, 6.909], [8.263, 7.813, 0.474], [1.064, 7.665, 6.845], [2.454, 8.669, 9.686], [6.583, 4.751, 0.6], [8.733, 3.859, 9.054], [5.65, 4.436, 8.098], [5.974, 1.861, 1.745], [9.128, 2.133, 5.756], [9.432, 11.048, 9.977], [10.035, 7.532, 3.927], [3.691, 1.383, 7.761], [0.732, 10.367, 3.129], [3.921, 8.519, 3.37], [5.994, 0.119, 5.044], [2.38, 5.284, 9.422]], "Ti": [[5.155, 9.879, 0.151], [6.093, 1.59, 9.678], [4.479, 6.456, 6.148], [10.751, 4.315, 3.597], [5.682, 7.366, 9.288]]}}, "run_times": ["melt and quench on the learned potential PET-MAD-S 1.6 (with VASP's single points, to correct its pressure), 6 runs (99 to 102 atoms): 5,279 to 7,673 s each on 4 vCPUs (AMD EPYC, Intel Xeon).", "r²SCAN+rVV10 relaxation in VASP, 6 runs (99 to 102 atoms): 661 to 2,854 s each on 16 vCPUs (AMD EPYC, Intel Xeon).", "r²SCAN response to a field in VASP, 4 runs (99 to 102 atoms): 1,541 to 3,565 s each on 16 vCPUs (AMD EPYC, Intel Xeon).", "r²SCAN response to a field in VASP (again, by damped steps, as the Born charges had missed their sum rule), 2 runs (99 atoms): 5,149 to 5,760 s each on 16 vCPUs (AMD EPYC).", "r²SCAN+rVV10 force constants in VASP, 4 runs (99 to 102 atoms): 841 to 1,214 s each on 16 vCPUs (AMD EPYC, Intel Xeon).", "r²SCAN+rVV10 elastic constants in VASP, 6 runs (99 to 102 atoms): 1,514 to 1,908 s each on 16 vCPUs (AMD EPYC).", "HSE06 levels in VASP, 4 runs (99 to 102 atoms): 277 to 630 s each on 16 vCPUs (AMD EPYC, Intel Xeon).", "r²SCAN optical spectrum in VASP, 4 runs (99 to 102 atoms): 942 to 1,025 s each on 16 vCPUs (AMD EPYC)."]}